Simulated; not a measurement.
{"formula": "Pd4CuAgAu2", "space_group": "P4/mmm", "property": "electric field gradients and quadrupole couplings", "method": {"name": "r²SCAN", "program": "our DFT code", "known_error": "These runs use's own PAW data, which differ from the ground state's."}, "notes": ["The gradients are for atoms at rest. Vzz is the tensor's principal value of largest size. A coupling is the size of eQVzz/h, for the isotope's tabulated quadrupole moment Q (Stone, IAEA, INDC(NDS)-0833, 2021). A site's number counts its element's sites in the structure's order.", "Spin–orbit coupling is left out, which can move the gradients at and beside Au. In our tests it moved some heavy elements' by next to nothing, and Bi's in Bi₂Se₃ by over half."], "caution": "Some of these results are doubtful; see the notes after them.", "values": {"sites": {"Pd": {"Vzz_1e21_V_per_m2": -2.12, "asymmetry": 0.55, "isotope": "105Pd", "quadrupole_coupling_size_MHz": 33.8, "highest_NQR_line_MHz": 9.63}, "Cu": {"Vzz_1e21_V_per_m2": -0.39, "asymmetry": 0.0, "isotope": "63Cu", "quadrupole_coupling_size_MHz": 2.07, "highest_NQR_line_MHz": 1.04}, "Ag": {"Vzz_1e21_V_per_m2": 0.45, "asymmetry": 0.0}, "Au1": {"Vzz_1e21_V_per_m2": -3.68, "asymmetry": 0.0, "Vzz_axis": "along c", "isotope": "197Au", "quadrupole_coupling_size_MHz": 48.7, "highest_NQR_line_MHz": 24.3}, "Au2": {"Vzz_1e21_V_per_m2": -6.11, "asymmetry": 0.0, "Vzz_axis": "along c", "isotope": "197Au", "quadrupole_coupling_size_MHz": 80.8, "highest_NQR_line_MHz": 40.4}}}, "structure": {"cell": {"a": 3.968, "c": 7.847}, "sites": [["Pd", "4i", 0, 0.5, 0.2414], ["Cu", "1a", 0, 0, 0], ["Ag", "1d", 0.5, 0.5, 0.5], ["Au", "1b", 0, 0, 0.5], ["Au", "1c", 0.5, 0.5, 0]], "relaxed_in": "r²SCAN", "starting_structure": "a calculated one from the Alexandria database"}, "ground_state": {"method": "r²SCAN", "program": "our DFT code", "energy_above_hull_meV_per_atom": 21, "magnetic_order": "none"}, "notes_on_the_results": {"notes": ["By Löwdin's projections in our DFT code, Au1's d orbitals hold 9.75 electrons, and dxy + dx²−y² − (dxz + dyz)/2 − dz² is 0.00, with z along the axis of Vzz; Au2's d orbitals hold 9.72 electrons, and dxy + dx²−y² − (dxz + dyz)/2 − dz² is 0.00, with z along the axis of Vzz. These counts move charge from anions to cations, so they compare only between sites with like neighbours, and to about 0.03 electron. A positive imbalance makes Vzz more positive, but uneven p orbitals, which aren't counted, often outweigh it.", "The gradient at Pd is what is left of large parts that cancel. In our repeats of gradients over 0.3 × 10²¹ V/m² that passed our other checks, our DFT code's and VASP's sizes differed by over a quarter at 3 of 36 sites of Pd.", "The gradient at Au1 and Au2 is less sure than the known error says. Those of linear gold(I) were 11 to 38% too small, and those of square-planar gold(III) up to 1.9 mm/s off, most of all where the measured one is near zero.", "At Pd, Cu and Ag, a coarser mesh of k-points may change the gradient by up to a quarter, or by 0.04 × 10²¹ V/m² where it is small.", "The remaining notes are on the crystal's structure and ground state.", "The crystal's relaxation moved far from the starting structure."]}, "run_times": {"this_property": ["Our DFT code, r²SCAN single point with electric field gradients (8 atoms, 3,150 k-points): 62 s on 4 vCPUs (Intel Xeon).", "Our DFT code, r²SCAN single point with electric field gradients on a coarser k-mesh as a check (8 atoms, 1,536 k-points): 42 s on 4 vCPUs (Intel Xeon).", "Our DFT code, r²SCAN single point (8 atoms, 810 k-points): 34 s on 4 vCPUs (AMD EPYC).", "Together these used 9.2 vCPU-minutes."]}}